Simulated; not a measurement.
{"formula": "Rb2CuVS4", "space_group": "Fddd", "property": "the gap and the moments in a hybrid functional", "method": {"name": "a hybrid functional, starting from the crystal as relaxed in r²SCAN+rVV10", "program": "dft", "settings": {"hybrid": "r2SCANh"}, "run_in": "r²SCANh", "as_run": ["The DFT code calculated the crystal as relaxed in r²SCAN+rVV10, with no atom moved, in r²SCANh, which has 10% exact exchange at every range, with the rest of exchange and correlation from r²SCAN."], "in_general": "Bands and any moments are made self-consistent in the hybrid from the ground state's magnetic order, with atoms held and without spin–orbit coupling. The less a crystal screens, the more exact exchange it needs. In our tests against 125 nonmagnetic solids' measured gaps, HSE06 was mostly nearer where PBE0 gave under 5 eV, which averaged 0.5 too wide. PBE0 was nearer above. Beyond 6.5 eV both fell short. The DFT code gives the levels and the moments, and our own scripts find the band edges among them."}, "notes": ["The DFT code calculated the crystal as relaxed in r²SCAN+rVV10, with no atom moved, in r²SCANh, which has 10% exact exchange at every range, with the rest of exchange and correlation from r²SCAN."], "structure": {"origin_choice": 2, "cell": {"a": 5.405, "b": 13.221, "c": 23.186}, "sites": [["Rb", "16g", 0.125, 0.125, 0.4462], ["Cu", "8a", 0.125, 0.125, 0.125], ["V", "8b", 0.125, 0.125, 0.625], ["S", "32h", 0.1073, 0.2801, 0.9286]], "relaxed_in": "r²SCAN+rVV10", "starting_structure": "a measured one from the Crystallography Open Database"}, "values": {"band_gap_by_r²SCANh_in_eV": 2.15}, "notes_on_the_results": {"notes": ["Band gap (r²SCANh): 2.15 eV, indirect, from a point near k = (0.51, 0, 0.26) to a point near k = (0, 0, 0.5). The least direct gap is 2.43 eV, at a point near k = (0.47, 0, 0). r²SCAN+rVV10's own gap is 1.45 eV, and its least direct gap is 1.74 eV. Here k is in the reciprocal axes of the conventional cell."]}, "run_times": {"this_calculation": ["r²SCANh single point with band energies (16 atoms, 40 k-points, bands at 3 k-points): 28 s on 32 vCPUs (AMD EPYC)."]}}